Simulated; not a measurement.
{"formula": "Ga4SiO8", "space_group": "C2/m", "property": "point defect", "of": {"defect": "interstitial Ga"}, "method": {"name": "HSE06 supercell at one k-point, with the atoms held where r²SCAN left them after a search in PBEsol, and corrected for its size", "program": "VASP 6.6.1, with our DFT code for the band gap and the permittivities, and pydefect 0.10.1 for the correction"}, "notes": ["Charges from +3 to +1 were calculated, in a supercell of 78 atoms whose images lie 9.6 Å apart. There, at one mean-value k-point, away from Γ, VASP relaxed seven defect structures with PBEsol, and then, with r²SCAN, the best at each charge that the defect held. A relaxation stops, often at its first step in the second functional, once it is predicted to gain under 4 meV more in the first or 8 meV in the second, and that gain is counted. One that runs out of steps may have up to 50 meV left. The size correction (after Kumagai and Oba) uses a static permittivity of 8.8 to 12.5 by axis.", "Only its likeliest places were calculated, so a lower one may have been missed. Only the nearest neighbours are listed, so longer bonds may be left out.", "The remaining notes are on the crystal's structure and ground state.", "The gap in r²SCAN is typically 20 to 30% too narrow, by our tests."], "caution": "Some of these results are doubtful; see the notes after them.", "values": {"host_band_gap_eV": 4.59, "stable_charges": null, "transition_levels": [{"charges": "+3/+1", "above_valence_band_eV": 2.81, "below_conduction_band_eV": 1.78}, {"charges": "+1/0", "above_valence_band_eV": null, "below_conduction_band_eV": null}]}, "structure": {"cell": {"a": 12.291, "b": 2.942, "c": 9.311, "beta": 126.2}, "sites": [["Ga", "4i", 0.2435, 0, 0.6434], ["Ga", "4i", 0.461, 0, 0.2774], ["Si", "2a", 0, 0, 0], ["O", "4i", 0.1156, 0, 0.7031], ["O", "4i", 0.1523, 0, 0.2066], ["O", "4i", 0.3544, 0, 0.5367], ["O", "4i", 0.4447, 0, 0.0681]], "relaxed_in": "r²SCAN", "starting_structure": "a calculated one from the Alexandria database"}, "ground_state": {"method": "r²SCAN", "program": "our DFT code", "energy_above_hull_meV_per_atom": 65, "magnetic_order": "none"}, "notes_on_the_results": {"notes": ["VASP then ran HSE06 on three of the defect's structures and on the perfect cell, with the atoms held. Those are the states that were stable in r²SCAN or might become so, and the hybrid hasn't tested any other charge. The valence-band top is the perfect cell's highest level, moved by r²SCAN's step from its k-point to the true top, and the gap of 4.6 eV is HSE06's by our DFT code.", "The study in r²SCAN has these doubts. No charge more negative than +1 was calculated. The defect may rearrange again to take more carriers, so which of those are stable isn't known. The hybrid ran only on its structures, so a level beside a charge of 0 isn't settled here either.", "As the Fermi level rises through the gap, the defect's charge seems to go from +3 to +1, then 0. (+3/+1) lies 2.81 eV above the valence-band top and 1.78 eV below the conduction-band bottom. It takes more than one electron at once (negative U), and there the charge +2 lies 0.13 eV higher. (+1/0) is shallow: no supercell had that charge, and a hydrogen-like model with a calculated band mass of 0.32 free-electron masses binds it by roughly 0.04 eV. No negative state was found to be stable in the gap.", "Counting from the valence-band top, the study from r²SCAN's energies, in the same gap, has (+3/+1) at 2.82 eV; (+1/0) shallow, about 0.04 eV from the conduction-band bottom by a hydrogen-like model. Not all of that study's levels are settled.", "At a charge of +3, it has 5 O at 1.92 to 2.13 Å, and one Ga atom has moved 1.2 Å away from it. At a charge of +1, it has 7 O at 2.33 to 2.65 Å and 2 Ga at 2.56 to 2.84 Å.", "No run was made at a charge of 0, so a deeper state there isn't ruled out. No run was made at a negative charge, since the search stops where PBEsol shows no level of the defect's own for more electrons, so such a state isn't ruled out. No search was made for a distortion that traps its electron on the host's atoms, and one so light is taken to stay free.", "HSE06 often makes so wide a gap too narrow, by a few tenths of an eV or, in the widest, by over 2 eV, so levels may lie further from one edge or both than is given, and one just inside the true gap may be missed."], "on_the_method": {"known_error": "This sort of defect wasn't checked systematically, but donors' levels deeper than 0.1 eV were 0.3 eV from measured ones on average, and anion vacancies' 0.5 eV."}}, "run_times": {"this_property": ["Our DFT code, r²SCAN single point (13 atoms, 81 k-points): 6 s on 4 vCPUs (AMD EPYC).", "Our DFT code, HSE06 single point with band energies (13 atoms, 48 k-points, bands at 1 k-point): 34 s on 16 vCPUs (AMD EPYC).", "Our DFT code, r²SCAN single point with band energies (13 atoms, 144 k-points, bands at 4 k-points): 9 s on 4 vCPUs (AMD EPYC).", "Our DFT code, r²SCAN DFPT Γ-point phonons, permittivity and Born charges with their ground state (13 atoms, 81 k-points, further k-points of its own for the field's response): 24 s on 16 vCPUs (AMD EPYC).", "pydefect, finite-size charge corrections, 13 runs: 2 to 3 s each on 4 vCPUs (AMD EPYC), summing to 31 s.", "Its runs, timed or not, include those on the perfect crystal, and the semilocal search for the defect's structures."]}}